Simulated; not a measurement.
{"step": "MoO2Cl2* + SiI3* → MoO2Cl* + SiClI3*", "face": "tetragonal MoSi₂(110)", "about": "Part of a network of reactions for the thermal atomic layer deposition of MoSi2 on itself. The slab was cut from the crystal at rev-vdW-DF2's lattice (a = 3.215, c = 7.867 Å), and is 6.8 Å thick, with its lowest 50% of atoms held and Mo and Si outermost. In rev-vdW-DF2 its surface energy is 8% above that of the lowest face that was tried, (112), at chemical potentials midway between those of the film's equilibria with its two neighbouring solids. In rev-vdW-DF2's tests of this slab with Cl, CO and an adatom, a finer k-mesh than the energies' moved an energy of adsorption by up to 0.005 eV (0.2%), a wider cell (where the site was the same) by 0.007 eV (0.3%), and more held layers by 0.04 eV (2.1%), where the percentages are of those energies' mean size. The film is taken to be this form of the crystal, though it may grow in another, or be amorphous.", "method": "Plane-wave PAW DFT in our DFT code. rev-vdW-DF2 made the structures and vibrations, from starts that learned potentials proposed, and r²SCAN+rVV10, optB88-vdW and RPBE are single points on those structures. optB88-vdW is close kin to rev-vdW-DF2, so their agreement shows little, and RPBE has no dispersion, so it binds large fragments too weakly. A star marks what is adsorbed. Each fragment is alone in its cell on a clean face, where a film that grows is crowded and rough. Energies are electronic, with no zero-point energy unless they say so. The slab is Mo28Si56, with its lowest 42 atoms held, in a cell of 1.25 nm² by 25 Å, with a dipole correction. Its k-mesh is 2×2 shifted for structures and 3×3 for energies, which are extrapolated from a Gaussian smearing of 0.2 eV. Each energy had a search for lower electronic states. rev-vdW-DF2's also tested for a magnet, and the other methods have spin only where it found one. Wavenumbers are with the slab held still, so by the reduced mass the stretch of a bond to one of its atoms is too low, by up to about half where that atom is much the lighter. Reactants and products are each at their lowest found, and apart, from runs that aren't among those timed here. For a metal complex that any cycle doses, a whole silane, H2, O2, O3 and N2O, that is only among the forms in which it lands from the gas. Atoms count as bonded within 1.22 times the sum of their covalent radii plus 0.1 Å, and hollows of different stacking aren't told apart.", "search": "The learned potential PET-MAD began 18 scans and 40 guesses with the bonds half made, and refined the lowest, which it also tried at 24 other places. Another learned potential climbed from 32 copies of the lowest tops. DFT tried 3 of the lowest paths, and a lower one may exist. Moves between sites and conformers are taken to be faster than the step. One calculator jumped between all these structures, which is the likely cause of any warning on its trajectory's energy.", "known_errors": ["Against 15 barriers of small molecules on Ru, Rh, Ir and NiAl, derived from measurements (three are those of functionals that match molecular beams, one of them RPBE), the mean absolute error was 0.41 eV (46% of the mean size) in rev-vdW-DF2, 0.50 (55%) in r²SCAN+rVV10, 0.35 (39%) in optB88-vdW and 0.16 (18%) in RPBE. On average rev-vdW-DF2 put the 7 from the gas 0.56 eV (77%) too low, the 5 splittings on the surface 0.29 eV (31%) too low and the 3 recombinations 0.28 eV (22%) too high. In rev-vdW-DF2, 29 differences between them of over 0.2 eV (0.87 on average) were 58% off, and 86% had the right sign. So rev-vdW-DF2 missed our pass mark (0.2 eV and 25%, with differences under 50% off and 85% right in sign). RPBE met it. Trends between faces are barely tested. No measured case had a halogen, a precursor or a large ligand, or was on Mo or a silicide.", "In all 26 whole reactions that were checked against tabulated enthalpies (of metal halides, carbonyls and RuO₄), all four methods put the way from the gaseous precursor to the film too far uphill, by a mean 1.6 to 1.9 eV a molecule (47% to 57% of the mean size). Their spread doesn't show this error, and how it's shared among the steps is unknown.", "A random 162 steps were searched again on PET-MAD alone, about three times as hard and from another seed. In rev-vdW-DF2 its top was over 0.1 eV lower (about 14% of a typical barrier) in 24, and that much higher in 11. Only 10 of the lower ones were converged saddles that lead to the products, and those were at most 0.5 eV lower.", "As a test of the program alone, VASP made r²SCAN+rVV10 single points on the same structures for 1099 steps of smaller fragments without spin. Its barriers differed from our DFT code's by a mean 0.004 eV (0.6% of their mean size), and by at most 0.03."], "outcome": "The top is a saddle that was converged on DFT's forces, with a negative curvature along its mode. DFT relaxations from its two sides gave the structures before and after it. Those could stop at 0.05 eV/Å, so either may be a shelf and no true minimum.", "top_above_the_reactants_eV": {"rev-vdW-DF2": 1.11, "r²SCAN+rVV10": 1.18, "optB88-vdW": 1.06, "RPBE": 1.1, "range": "0.12 eV, 11% of their mean size (0.12 eV without RPBE)"}, "reaction_energy_eV": {"rev-vdW-DF2": 0.58, "r²SCAN+rVV10": 0.67, "optB88-vdW": 0.57, "RPBE": 0.5, "range": "0.17 eV, 29% of their mean size (0.10 eV without RPBE)", "signs": "agree"}, "rates": {"about": "By transition-state theory, at kT/h over the highest in free energy of the top and the two sides, with no tunnelling, diffusion or count of equivalent paths. Where two fragments meet, a constant is per site, and is to be multiplied by both coverages. The adsorbate's atoms vibrate harmonically on a rigid slab, with imaginary modes and those under 50 cm⁻¹ raised to that, which understates the entropy of what is loosely bound.", "°C": [200, 300, 400], "forward": {"rev-vdW-DF2_zero_point_change_to_the_top_eV": -0.02, "rev-vdW-DF2_prefactor_over_the_top_at_300_°C_per_s": "5.9e+12", "log10_rate_constant_per_s": {"rev-vdW-DF2": [1.2, 3.2, 4.6], "r²SCAN+rVV10": [0.4, 2.6, 4.1], "optB88-vdW": [1.7, 3.6, 5.0], "RPBE": [1.2, 3.3, 4.7], "range": [1.3, 1.0, 0.9], "range_without_RPBE": [1.3, 1.0, 0.9]}}, "backward": {"rev-vdW-DF2_zero_point_change_to_the_top_eV": 0.0, "rev-vdW-DF2_prefactor_over_the_top_at_300_°C_per_s": "1.5e+12", "log10_rate_constant_per_s": {"rev-vdW-DF2": [6.6, 7.6, 8.2], "r²SCAN+rVV10": [6.8, 7.8, 8.4], "optB88-vdW": [7.0, 7.9, 8.5], "RPBE": [5.7, 6.9, 7.7], "range": [1.3, 1.0, 0.8], "range_without_RPBE": [0.4, 0.3, 0.3]}}}, "in_rev-vdW-DF2": {"apart": {"MoO2Cl2*": "Mo to 2 Mo and 2 Si; Cl to 1 Mo (×2); O to 1 Si; O to 1 Mo", "SiI3*": "I to 1 Mo (×2); Si to 1 Mo and 1 Si", "MoO2Cl*": "Mo to 2 Mo and 2 Si; Cl to 1 Mo; O to 1 Mo (×2)", "SiClI3*": "Si to 1 Si; I to 1 Mo (×3)"}, "along_the_path": {"before": {"eV_against_the_top_on_the_structures_mesh": -0.24, "parting_Mo1–Cl3_Å": 2.55, "forming_Cl3–Si7_Å": 3.68, "bonded": "Mo to 2 Mo and 2 Si; Cl to 1 Mo (×2); O to 1 Mo; O to 1 Si; Si to 1 Si; I to 1 Mo (×2)"}, "top": {"eV_against_the_top_on_the_structures_mesh": 0.0, "parting_Mo1–Cl3_Å": 3.45, "forming_Cl3–Si7_Å": 2.59, "bonded": "Mo to 2 Mo and 2 Si; Cl to 1 Mo (×2); O to 1 Mo; O to 1 Si; Si to 1 Si; I to 1 Mo (×2)"}, "after": {"eV_against_the_top_on_the_structures_mesh": -0.08, "parting_Mo1–Cl3_Å": 4.36, "forming_Cl3–Si7_Å": 2.37, "bonded": "Mo to 2 Mo and 2 Si; Cl to 1 Mo (×2); O to 1 Mo; Si to 1 Si; I to 1 Mo (×2)"}}, "at_the_top": {"bonds_to_the_slab_Å": {"Mo1–Si(s)": [2.4, 2.5], "Mo1–Mo(s)": [2.85, 3.17], "Cl2–Mo(s)": [2.58], "Cl3–Mo(s)": [2.56], "O4–Mo(s)": [2.06], "O5–Si(s)": [1.84], "Si7–Si(s)": [2.58], "I8–Mo(s)": [2.85], "I9–Mo(s)": [2.85]}, "own_bonds_Å": {"Mo1–Cl2": 2.43, "Mo1–O4": 1.82, "Mo1–O5": 1.87, "Cl3–Si7": 2.59, "I6–Si7": 2.53, "Si7–I8": 2.66, "Si7–I9": 2.79}, "bader_charge_e": -2.13, "bader_charges_e": {"Mo1": 1.29, "Cl2": -0.57, "Cl3": -0.6, "O4": -0.94, "O5": -1.14, "I6": -0.38, "Si7": 0.86, "I8": -0.32, "I9": -0.34}, "work_function_eV": {"clean": 4.45, "with_it": 5.06}, "d_band_centre_of_the_bonded_atoms_when_clean_eV": -0.11, "largest_move_of_a_slab_atom_Å": 0.26, "wavenumbers_cm-1": "35i 25 31 32 48 67 74 83 85 97 107 108 117 126 158 178 190 223 227 251 286 304 337 338 400 669 705", "structure_Å": "Mo1 0.00 0.00 1.99; Cl2 -0.88 -2.20 2.52; Cl3 -3.35 0.73 2.40; O4 0.12 1.82 2.07; O5 1.80 -0.50 1.92; I6 -4.69 2.39 5.26; Si7 -4.68 2.92 2.79; I8 -3.09 5.05 2.80; I9 -7.34 3.75 2.79; Si(s) 1.41 -0.52 0.12; Si(s) -1.38 0.04 -0.10; Mo(s) -0.47 -2.41 -0.02; Mo(s) 0.36 2.04 0.03; Mo(s) -3.89 0.55 -0.09; Si(s) -4.78 3.00 0.22; Mo(s) -3.04 5.04 -0.05; Mo(s) -7.35 3.59 -0.06"}}, "run_times": ["a search for a fragment's poses with the learned potential PET-MAD (89 atoms): 1,007 s on 16 vCPUs (Intel Xeon).", "a search for a step's saddles with the learned potential PET-MAD (93 atoms): 2,401 s on 16 vCPUs (AMD EPYC).", "rev-vdW-DF2 search for a saddle and its ends in our DFT code, with the learned potential PET-MAD choosing the steps, 2 runs (93 atoms): 715 to 722 s each on 16 vCPUs (AMD EPYC, Intel Xeon).", "rev-vdW-DF2 relaxation of a slab in our DFT code (84 atoms): 23 s on 16 vCPUs (AMD EPYC).", "rev-vdW-DF2 single point on a slab in our DFT code, with a search for lower electronic states, 3 runs (84 to 93 atoms): 23 to 629 s each on 16 vCPUs (AMD EPYC, Intel Xeon).", "r²SCAN+rVV10 single point on a slab in our DFT code, with a search for lower electronic states, 2 runs (84 to 93 atoms): 89 to 141 s each on 16 vCPUs (AMD EPYC).", "optB88-vdW single point on a slab in our DFT code, with a search for lower electronic states, 2 runs (84 to 93 atoms): 34 to 44 s each on 16 vCPUs (AMD EPYC).", "RPBE single point on a slab in our DFT code, with a search for lower electronic states, 2 runs (84 to 93 atoms): 37 to 68 s each on 16 vCPUs (AMD EPYC, Intel Xeon).", "searches for saddles and their ends with a learned potential, and not DFT (93 atoms): 19 s on one shared H100.", "rev-vdW-DF2 force constants of an adsorbate by finite differences in our DFT code, 2 runs (93 atoms): 496 to 565 s each on 16 vCPUs (AMD EPYC, Intel Xeon)."]}